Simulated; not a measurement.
{"formula": "Ti2Fe3Si4", "space_group": "Cmce", "property": "magnetic ground state among collinear orders", "method": {"name": "r²SCAN", "program": "dft", "known_error": "On metals of V to Ni other than oxides and halides in our tests, it told rightly whether a magnet has a net moment or is an antiferromagnet in 82 of 96, made strong magnets' net moments 14% too large on average, and gave moments to 13 of 22 that have no magnetic order. Its competing phases and elements may have used any of our builds. Put on one zero, their energies agreed within 0.13 meV per atom in nine of ten, but about one magnetic run in fifty ended in another state."}, "notes": ["The moments are spins alone, and a site's is that within a sphere whose radius is about 0.4 of its atom's shortest bond.", "A label such as Fe1 counts that element's sites, in the structure's order.", "Moments that are too large can reverse the polarisation's sign, as they do in iron.", "r²SCAN puts the magnetic metals Cr, Fe and Co too low in energy beside many of their compounds, so one that has been made can seem unstable, most of all where that element is among its competing phases.", "In our tests r²SCAN made most magnetic metals' net moments too large, a few by over half. A weak moment can be several times too large, and even a large one may not be real."], "caution": "Some of these results are doubtful; see the notes after them.", "structure": {"cell": {"a": 4.983, "b": 13.834, "c": 6.56}, "sites": [["Ti", "8f", 0, 0.097, 0.3944], ["Fe", "4a", 0, 0, 0], ["Fe", "8e", 0.25, 0.2642, 0.25], ["Si", "8e", 0.25, 0.4356, 0.25], ["Si", "8f", 0, 0.168, 0.0236]], "relaxed_in": "r²SCAN", "starting_structure": "a guess, made by putting other elements into a known structure and scaling its cell"}, "values": {"magnetic_order": "ferromagnetic", "kind_of_order_is_decided_in_this_method": true, "net_moment_μB_per_formula_unit": 3.9, "magnetisation_T": 0.4, "site_moments_μB": {"Fe1": 0.49, "Fe2": 1.83, "Si2": -0.06}, "spin_polarisation_at_fermi_level_percent": -18, "list_of_orders": [{"order": "parallel spins", "energy_meV_per_magnetic_atom": 0}, {"order": "spins opposed in none of the Fe2–Fe2 pairs at 2.49 Å, none at 3.30 Å, all of the Fe1–Fe2 pairs at 3.86 Å and none of the Fe1–Fe1 pairs at 4.12 Å", "energy_meV_per_magnetic_atom": 6.8}, {"order": "spins opposed in none of the Fe2–Fe2 pairs at 2.49 Å, none at 3.30 Å, half of the Fe1–Fe2 pairs at 3.86 Å and none of the Fe1–Fe1 pairs at 4.12 Å", "energy_meV_per_magnetic_atom": 11.3}, {"order": "spins opposed in all of the Fe2–Fe2 pairs at 2.49 Å and none at 3.30 Å (1.8 μB on only 2/3 of the Fe)", "energy_meV_per_magnetic_atom": 156}]}, "ground_state": {"method": "r²SCAN", "program": "dft", "energy_above_hull_meV_per_atom": 57}, "notes_on_the_results": {"notes": ["By their coarse meshes of k-points, the list's energies can be several meV off.", "The polarisation is averaged over about 0.1 eV, and is negative since it favours the minority spin.", "This is the lowest state found from 26 collinear starts. The list's distances and energies, per magnetic atom, are from rougher runs with fewer k-points, on the structure relaxed from parallel spins. With the two compared states relaxed and with the full k-points, the best other state lies 5.7 meV per magnetic atom higher. The list leaves out further states, from +20 up. The atoms that count as magnetic here are 2/3 of the Fe."]}}